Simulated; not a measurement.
{"formula": "Zn2SiO4", "space_group": "Pnma", "property": "point defect", "of": {"defect": "F on O's site", "site": ["O", "8d", 0.1629, 0.5497, 0.795]}, "method": {"name": "HSE06 supercell at one k-point, with the atoms held where r²SCAN left them after a search in PBEsol, and corrected for its size", "program": "VASP 6.6.1, with our DFT code for the band gap and the permittivities, and pydefect 0.10.1 for the correction", "known_error": "Twenty donors' levels were 0.13 eV from measured ones on average, but the eight deeper than 0.1 eV were 0.3 off and the worst 1.2."}, "notes": ["Only the nearest neighbours are listed, so longer bonds may be left out.", "The remaining notes are on the crystal's structure and ground state.", "The measured crystal that matches it was made under high pressure, and may be only metastable at normal pressure.", "A real form can lie above another if it is made at high pressure or temperature. DFT can also misrank two forms, as r²SCAN puts rutile above anatase, and hcp Co above bcc.", "The gap in r²SCAN is typically 20 to 30% too narrow, by our tests."], "caution": "Some of these results are doubtful; see the notes after them.", "structure": {"cell": {"a": 10.279, "b": 6.657, "c": 5.064}, "sites": [["Zn", "8d", 0.156, 0.0004, 0.1755], ["Si", "4c", 0.4079, 0.25, 0.1767], ["O", "4c", 0.0606, 0.25, 0.2383], ["O", "4c", 0.3878, 0.25, 0.8567], ["O", "8d", 0.1629, 0.5497, 0.795]], "relaxed_in": "r²SCAN", "starting_structure": "a measured one from the Crystallography Open Database"}, "values": {"host_band_gap_eV": 4.71, "stable_charges": [1, 0, -1], "transition_levels": [{"charges": "+1/0", "above_valence_band_eV": 4.58, "below_conduction_band_eV": 0.12, "kind": "shallow donor"}, {"charges": "0/-1", "above_valence_band_eV": 4.64, "below_conduction_band_eV": 0.07}]}, "ground_state": {"method": "r²SCAN", "program": "our DFT code", "energy_above_hull_meV_per_atom": 14, "magnetic_order": "none"}, "notes_on_the_results": {"notes": ["Charges from +1 to −1 were calculated, in a supercell of 112 atoms whose images lie 12.1 Å apart. There, at one mean-value k-point, away from Γ, VASP relaxed 13 defect structures with PBEsol, and then, with r²SCAN, the best at each charge that the defect held. A relaxation stops, often at its first step in the second functional, once it is predicted to gain under 4 meV more in the first or 8 meV in the second, and that gain is counted. One that runs out of steps may have up to 50 meV left. The size correction (after Kumagai and Oba) uses a static permittivity of 6.2 to 6.8 by axis. Of three sites it is on the one that is lowest at a charge of +1, by 0.17 and 0.23 eV in PBEsol. Its other charges were started only there, and on another site its levels may differ.", "VASP then ran HSE06 on two of the defect's structures and on the perfect cell, with the atoms held. Those are the states that were stable in r²SCAN or might become so, and the hybrid hasn't tested any other charge. The valence-band top is the perfect cell's highest level, moved by r²SCAN's step from its k-point to the true top, and the gap of 4.7 eV is HSE06's by our DFT code.", "As the Fermi level rises through the gap, the defect's charge goes from +1 to 0, then −1. (+1/0) is shallow: no deeper state of its electron was found, and a hydrogen-like model with a calculated band mass of 0.38 free-electron masses binds it by roughly 0.12 eV. (0/−1) lies 4.64 eV above the valence-band top and 0.07 eV below the conduction-band bottom.", "Counting from the valence-band top, the study from r²SCAN's energies, in the same gap, has (+1/−1) at 4.50 eV.", "At a charge of +1, it has 1 Si at 1.68 Å, where O had 1 Si at 1.63 Å and 2 Zn at 1.96 to 1.98 Å (of which 2 Zn are now 2.29 to 2.41 Å away). At a charge of −1, it has 1 Si at 1.77 Å, where O had 1 Si at 1.63 Å and 2 Zn at 1.96 to 1.98 Å (of which 2 Zn are now 2.68 to 2.75 Å away), and lies 1.4 Å off the site.", "At a charge of −1 the extra electrons spread widely from each of the search's usual starting structures that settled in PBEsol, whose conduction band lies too low. So four distorted starting structures were relaxed again at a k-point where that band lies 0.95 eV higher. The lowest structure that kept those electrons localised was relaxed in r²SCAN at the usual k-point, and kept them there too.", "A shallow level's depth isn't the hybrid's own, since the model takes its mass and permittivity from the study in r²SCAN. The level (0/−1) lies so near the conduction-band bottom that the charge −1 may not be stable. HSE06 often makes so wide a gap too narrow, by a few tenths of an eV or, in the widest, by over 2 eV, so levels may lie further from one edge or both than is given, and one just inside the true gap may be missed.", "The remaining notes are on the crystal's structure and ground state.", "The crystal lies 14 meV per atom above another structure of this formula, a measured one (COD 9007627) in space group R-3."]}, "run_times": {"this_property": ["Our DFT code, r²SCAN single point (28 atoms, 36 k-points): 15 s on 4 vCPUs (AMD EPYC).", "Our DFT code, HSE06 single point (28 atoms, 18 k-points): 49 s on 16 vCPUs (AMD EPYC).", "Our DFT code, r²SCAN single point with band energies (28 atoms, 64 k-points, bands at 4 k-points): 20 s on 4 vCPUs (AMD EPYC).", "Our DFT code, r²SCAN DFPT Γ-point phonons, permittivity and Born charges with their ground state (28 atoms, 36 k-points, further k-points of its own for the field's response): 82 s on 16 vCPUs (AMD EPYC).", "pydefect, finite-size charge corrections, 15 runs: 2 to 3 s each on 4 vCPUs (AMD EPYC), summing to 39 s.", "Its runs, timed or not, include those on the perfect crystal, and the semilocal search for the defect's structures."]}}